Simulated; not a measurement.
{"formula": "AuAlTe2", "space_group": "P4_2/m", "property": "self-trapping of a carrier as a small polaron", "of": {"carrier": "hole"}, "method": {"name": "r²SCAN+rVV10 supercell at one k-point, searched from several distortions in PBEsol, with the carrier's self-interaction avoided by taking its energy from an orbital of the distorted, neutral cell and its forces from a run with a twentieth of it, and corrected for the cell's size", "program": "VASP 6.6.1, with our DFT code for the permittivities, and pydefect 0.10.1 for the correction", "known_error": "In 34 cases in oxides and halides, of which only three were free holes, it agreed with measurement on whether a carrier traps itself."}, "notes": ["A starting distortion around a single atom was calculated for Te and Au, and for no other element.", "The values leave out spin–orbit coupling.", "The remaining notes are on the crystal's structure and ground state.", "The gap in r²SCAN+rVV10 is typically 20 to 30% too narrow, by our tests."], "structure": {"cell": {"a": 6.32, "c": 6.654}, "sites": [["Au", "2c", 0, 0.5, 0], ["Al", "2e", 0, 0, 0.25], ["Te", "4j", 0.2675, 0.19, 0]], "relaxed_in": "r²SCAN+rVV10", "starting_structure": "a calculated one from the Alexandria database"}, "values": {"trapping_energy_eV": 0.0}, "ground_state": {"method": "r²SCAN+rVV10", "program": "our DFT code", "energy_above_hull_meV_per_atom": 64, "magnetic_order": "none"}, "notes_on_the_results": {"notes": ["The supercell has 48 atoms, and its images lie 11.1 Å apart. In that cell, at one mean-value k-point, away from Γ, VASP relaxed four starting distortions with PBEsol, and then with r²SCAN+rVV10 the lowest that stayed localised and the likeliest that didn't. In r²SCAN+rVV10, at that k-point, the undistorted cell's highest filled orbital is 52% on Au and 44% on Te, counting only what lies within spheres about the atoms.", "No self-trapped hole was found. Held on a pair of Te that were 4.17 Å apart, it costs 0.24 eV more than a free hole at the valence-band top, and is on the verge of spreading out. So the trapping energy is given as 0. A large polaron, wider than the cell, isn't ruled out.", "The remaining notes are on the crystal's structure and ground state.", "Another structure of this formula, one from OQMD in space group Ibam, lies 56 meV per atom below the crystal."]}, "run_times": {"this_property": ["Our DFT code, r²SCAN single point, 2 runs (8 atoms): 6 s (36 k-points) and 13 s (144 k-points) on 4 vCPUs (AMD EPYC).", "Our DFT code, r²SCAN single point with band energies, 4 runs (8 atoms, 36 k-points): from 7 s (bands at 15 k-points) to 14 s (bands at 54 k-points) on 4 vCPUs (AMD EPYC), summing to 40 s.", "Our DFT code, r²SCAN DFPT Γ-point phonons, permittivity and Born charges with their ground state (8 atoms, 54 k-points, further k-points of its own for the field's response): 28 s on 16 vCPUs (AMD EPYC).", "pydefect, finite-size charge corrections, 2 runs: 3 to 5 s each on 4 vCPUs (AMD EPYC)."]}}